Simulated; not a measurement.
{"formula": "La6AgAl", "space_group": "I4/mmm", "property": "relaxed structure and formation energy", "method": {"name": "r²SCAN", "program": "dft", "known_error": "On alloys and other crystals with few anions or none in our tests, it missed measured formation enthalpies by 0.05 eV per atom and volumes by 1.5% on average. Its competing phases and elements may have used any of our builds. Put on one zero, their energies agreed within 0.13 meV per atom in nine of ten, but about one magnetic run in fifty ended in another state."}, "notes": ["The hull is built from a list of measured and predicted phases of these elements, in the same method. Most of those were relaxed by a learned potential and then loosely by DFT, which in a few left the potential's cell as it was.", "In our tests the cohesive energies of 22 transition metals missed by 0.4 eV per atom on average, and a compound carries its elements' errors in proportion.", "The states at the Fermi level are averaged over about 0.1 eV.", "A label such as La1 counts that element's sites, in the structure's order.", "The formation energy is relative to double hcp La, fcc Ag and fcc Al.", "Our list of phases has no other structure of this formula, so none was compared."], "values": {"formation_energy_eV_per_atom": -0.157, "energy_above_hull_meV_per_atom": 40, "cohesive_energy_eV_per_atom": 3.91, "band_gap_eV": 0.0, "states_at_fermi_level_per_eV_per_atom": 0.9, "unenhanced_sommerfeld_coefficient_mJ_per_K2_per_mol_of_atoms": 2.13, "density_g_per_cm3": 6.35, "volume_Å3_per_atom": 31.65, "magnetic_order": "none", "dimensions_of_bonding": 3, "is_polar": false, "nearest_neighbours_Å": {"La–Ag": 3.3, "La–Al": 3.3, "La–La": 3.34}, "neighbours": {"La1": "12 La (4 at 3.34, 4 at 3.93 and 4 at 4.09 Å) and 1 Al at 3.52 Å", "La2": "2 Ag at 3.30 Å, 2 Al at 3.30 Å and 9 La (3 at 3.34 to 3.46 and 6 at 3.93 to 3.98 Å)", "Ag": "8 La at 3.30 Å [cube]", "Al": "10 La (8 at 3.30 and 2 at 3.52 Å)"}, "shortest_distances_of_other_pairs_Å": {"Ag–Al": 3.98}, "lowest_mixture_of_other_formulas": [{"formula": "La3Al", "space_group": "P6_3/mmc", "share_of_atoms": 0.5, "formation_energy_eV_per_atom": -0.259, "structure_is_from": "the Materials Project"}, {"formula": "La2Ag", "space_group": "Pnma", "share_of_atoms": 0.375, "formation_energy_eV_per_atom": -0.181, "structure_is_by_analogy": true}, {"formula": "La", "share_of_atoms": 0.125}], "energy_above_that_mixture_meV_per_atom": 40}, "structure": {"cell": {"a": 5.629, "c": 15.981}, "sites": [["La", "4e", 0, 0, 0.2795], ["La", "8g", 0, 0.5, 0.1082], ["Ag", "2a", 0, 0, 0], ["Al", "2b", 0, 0, 0.5]], "relaxed_in": "r²SCAN", "before_relaxation": {"source": "a calculated one from the Alexandria database", "space_group": "I4/mmm", "cell": {"a": 5.457, "c": 17.271}, "sites": [["La", "4e", 0, 0, 0.2548], ["La", "8g", 0, 0.5, 0.1061], ["Ag", "2a", 0, 0, 0], ["Al", "2b", 0, 0, 0.5]]}}, "notes_on_the_results": {"notes": ["DFT reaches this structure both by itself and after a learned potential has taken the relaxation's first steps. No distortion of lower symmetry was looked for, except any that an order of spins or orbitals brings, so the crystal may be unstable against one.", "No lower state came from starting with parallel or opposed spins."]}, "run_times": {"relaxation_and_ground_state": ["The learned potential PET-MAD, first guess at the structure, which DFT may not use (8 atoms): 10 s on 4 vCPUs (Intel Xeon).", "r²SCAN single point, 12 runs (8 atoms): from 8 s (147 k-points, light settings) to 39 s (147 k-points, spin-polarised, light settings) on 4 vCPUs, summing to 3.9 min.", "r²SCAN single point (16 atoms, 100 k-points, spin-polarised, light settings): 16 s on 16 vCPUs (AMD EPYC).", "r²SCAN relaxation, 5 runs (8 atoms): from 10 s (75 k-points, 2 steps) to 57 s (75 k-points, spin-polarised, 9 steps) on 4 vCPUs (AMD EPYC), summing to 2.7 min.", "r²SCAN single point with band energies (8 atoms, 200 k-points, bands at 99 k-points): 11 s on 16 vCPUs (AMD EPYC).", "Together these used 34 vCPU-minutes."]}}